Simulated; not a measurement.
{"formula": "WOF4", "space_group": "I4", "property": "point defect", "of": {"defect": "interstitial H"}, "method": {"name": "r²SCAN+rVV10 supercell at one k-point, searched from several starting structures in PBEsol, corrected for its size, and set against HSE06's band edges", "program": "VASP 6.6.1, with our DFT code for the band edges and the permittivity, and pydefect 0.10.1 for the correction"}, "notes": ["Charges from +1 to −1 were calculated, in a supercell of 60 atoms whose images lie 9.8 Å apart. There, at one mean-value k-point, away from Γ, VASP relaxed eleven defect structures with PBEsol, and then, with r²SCAN+rVV10, the best at each charge that the defect held. A relaxation stops, often at its first step in the second functional, once it is predicted to gain under 4 meV more in the first or 8 meV in the second, and that gain is counted. One that runs out of steps may have up to 50 meV left. The size correction (after Kumagai and Oba) uses a static permittivity of 4.0 to 5.6 by axis.", "Only its likeliest places were calculated, so a lower one may have been missed. Only the nearest neighbours are listed, so longer bonds may be left out. In such a compound of W, HSE06's gap may be too wide as well as too narrow, and the levels' depths err with it. The edges' error also passes into the formation energies of charged states, and of those with a shallow or localised carrier.", "The remaining notes are on the crystal's structure and ground state.", "In a wide-gap oxide of Ti, V, Nb, Ta, Mo or W, the gap in r²SCAN+rVV10 is typically 0 to 15% below the measured edge of absorption, by our tests.", "With spin–orbit coupling a gap in r²SCAN+rVV10 is usually too narrow, so it needn't be nearer the real one than the gap without."], "values": {"host_band_gap_eV": 6.28, "stable_charges": [1, 0], "further_charges_may_be_stable": true, "transition_levels": [{"charges": "+1/0", "above_valence_band_eV": 3.93, "below_conduction_band_eV": 2.35, "kind": "electron localised at the defect"}], "formation_energy_with_fermi_level_at_valence_band_top_eV": {"+1": -3.21, "0": 0.72, "-1": 7.96}, "formation_energy_with_fermi_level_in_mid_gap_eV": -0.07, "growth_for_these_energies": {"favours_the_defect": "most", "chemical_potentials_from_elements_at_0_K_eV": {"H": -0.71}, "in_equilibrium_with": ["H₂ gas at 1000 K and 1 bar"]}, "unpaired_electrons": {"+1": 0, "0": 1}, "capture_of_a_carrier": {"charge_before": 0, "captures": "hole", "zero_phonon_line_eV": 3.93, "relaxation_energy_eV": 0.93, "mean_phonon_energy_meV": 93, "huang_rhys_factor": 10.0, "classical_barrier_to_nonradiative_capture_eV": 2.41, "emission_peak_if_radiative_eV": 3.0, "emission_width_at_300_K_eV": 0.71}}, "structure": {"cell": {"a": 6.317, "c": 3.955}, "sites": [["W", "2a", 0, 0, 0], ["O", "2a", 0, 0, 0.4346], ["F", "8c", 0.0857, 0.2746, 0.9186]], "relaxed_in": "r²SCAN+rVV10", "starting_structure": "a calculated one from the Materials Project"}, "ground_state": {"method": "r²SCAN+rVV10", "program": "our DFT code", "energy_above_hull_meV_per_atom": 0, "magnetic_order": "none"}, "notes_on_the_results": {"notes": ["Aligned by the mean electrostatic potential, HSE06's valence-band top lies 0.89 eV below r²SCAN+rVV10's, and its conduction-band bottom 0.50 eV above r²SCAN+rVV10's, whose gap is 4.89 eV with the supercell's settings. These values leave out spin–orbit coupling, which narrows the ground state's gap by 0.13 eV. Unless it is said below, a deep level stays put while those edges move, so its depth changes by that edge's shift.", "At the level (+1/0) the electron is localised on a single W (one with 4 F and 2 O neighbours). Its energy is taken from the orbital that it fills, in the distorted cell with that orbital empty, since r²SCAN would spread it out, and moves with the conduction-band bottom from r²SCAN to HSE06. It isn't known whether the defect can turn negative, since no starting structure put a second electron into the first one's distortion.", "At a charge of +1, it has 2 F at 1.11 to 1.22 Å. At a charge of 0 the defect has the localised electron. 76% of its orbital is on one W, with 22% in all on three F nearby. The W's 2 bonds to O, of 1.71 to 2.16 Å, lengthen by between 0.01 and 0.12 Å, and its 4 bonds to F, of 1.81 to 2.06 Å, lengthen by between 0.05 and 0.10 Å.", "At a charge of 0 the defect can capture a hole from the valence-band top, which frees 3.93 eV. The atoms then move, by 2.8 amu^½ Å in mass-weighted distance, and give 0.93 eV to phonons, so the emission peaks at 3.00 eV. Of that relaxation, 0.32 eV is the correction for the cell's size, mostly for the ions' polarisation beyond it. The motion and its forces are only those within the cell. By the forces that set off that motion, the phonons' mean energy is 93 meV, and so the Huang–Rhys factor is 10.0. That makes the band 0.70 eV wide at half its height in the cold, and 0.71 eV at 300 K. The two states' parabolas cross 2.4 eV up, which is the classical barrier to capture without light. Any error in HSE06's gap passes into these energies. Stiff modes rule the phonons' mean energy, so the Huang–Rhys factor is a lower bound. The hole is taken from its band's edge, though by this method it first traps itself in this crystal, by 1.14 eV, which would lower the zero-phonon line by as much. In our tests in GaN, this method's emission peaks were 0.15 to 0.9 eV too low.", "By this method an electron also traps itself in the perfect crystal, by 0.72 eV, so no more than the rest of its depth binds it to the defect.", "H₂ is taken as no richer than at 1000 K and 1 bar, and all else is at 0 K. Steam and hydrogen's other gaseous compounds are counted only as solids at 0 K, so in a crystal that hydrogen reduces easily the true formation energy is higher. With the Fermi level less than 3.21 eV above the valence-band top its energy is below zero, so it would form until it had pushed the Fermi level back."], "on_the_method": {"known_error": "This sort of defect wasn't checked systematically, but donors' levels deeper than 0.1 eV were 0.4 eV from measured ones on average, and anion vacancies' 0.6 eV; formation energies were 0.5 eV off for Schottky and Frenkel pairs, nearly all in halides, and a like calculation of neutral oxygen vacancies was 0.8 eV off."}}, "run_times": {"this_property": ["Our DFT code, r²SCAN single point, 2 runs (6 atoms): 5 s (108 k-points) and 9 s (500 k-points) on 4 vCPUs (AMD EPYC).", "Our DFT code, r²SCAN single point with band energies, 3 runs (6 atoms, 108 k-points): from 6 s (bands at 59 k-points) to 10 s (bands at 113 k-points) on 4 vCPUs (AMD EPYC), summing to 22 s.", "Our DFT code, HSE06 single point with band energies (6 atoms, 81 k-points, bands at 5 k-points): 18 s on 16 vCPUs (AMD EPYC).", "Our DFT code, r²SCAN single point with band energies (6 atoms, 360 k-points, bands at 4 k-points): 7 s on 4 vCPUs (AMD EPYC).", "Our DFT code, r²SCAN DFPT Γ-point phonons, permittivity and Born charges with their ground state (6 atoms, 108 k-points, further k-points of its own for the field's response): 46 s on 4 vCPUs (Intel Xeon Platinum 8223CL).", "pydefect, finite-size charge corrections, 19 runs: 2 to 4 s each on 4 vCPUs (Intel Xeon), summing to 46 s.", "Its runs, timed or not, include those on the perfect crystal, and any on an element, but not those behind its hull of competing phases."]}}